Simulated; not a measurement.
{"fragment": "SiC(CH3)(CHC(CH3)(O))(O)", "formula": "SiC5H7O2", "face": "Rh(100)", "about": "Part of a network of reactions for the thermal atomic layer deposition of Rh on itself. The slab was cut from the crystal at rev-vdW-DF2's lattice (a = 3.811 Å), and is 7.6 Å thick, with its lowest 60% of atoms held. In rev-vdW-DF2 its surface energy is 14% above that of the lowest face that was tried, (111). In rev-vdW-DF2's tests of this slab with Cl, CO and an adatom, a finer k-mesh than the energies' moved an energy of adsorption by up to 0.01 eV (0.6%), a wider cell (where the site was the same) by 0.007 eV (0.4%), and more held layers by 0.02 eV (1.1%), where the percentages are of those energies' mean size.", "method": "Plane-wave PAW DFT. rev-vdW-DF2 made the structures and vibrations, from starts that learned potentials proposed, and r²SCAN+rVV10, optB88-vdW and RPBE are single points on those structures. optB88-vdW is close kin to rev-vdW-DF2, so their agreement shows little, and RPBE has no dispersion, so it binds large fragments too weakly. A star marks what is adsorbed. Each fragment is alone in its cell on a clean face, where a film that grows is crowded and rough. Energies are electronic, with no zero-point energy unless they say so. The slab is Rh80, with its lowest 48 atoms held, in a cell of 1.16 nm² by 25 Å, with a dipole correction. Its k-mesh is 2×2 shifted for structures and 3×3 for energies, which are extrapolated from a Gaussian smearing of 0.2 eV. Each energy had a search for lower electronic states. rev-vdW-DF2's also tested for a magnet, and the other methods have spin only where it found one. Free molecules and solids were relaxed in rev-vdW-DF2 too, in cells and meshes of their own, and each method has one cutoff for them and the slab. Atoms count as bonded within 1.22 times the sum of their covalent radii plus 0.1 Å, and hollows of different stacking aren't told apart. Wavenumbers are with the slab held still, so by the reduced mass the stretch of a bond to one of its atoms is too low, by up to about half where that atom is much the lighter.", "search": "The learned potential PET-MAD relaxed 112 starts, which were made by docking it at random sites. It then tried 96 changes to the lowest. Another learned potential relaxed 144 more starts. DFT relaxed 5 of the proposed structures.", "known_errors": ["Against 9 binding energies of H, O and small molecules on Ru, Rh and Ir, derived from measurements, the mean absolute error was 0.33 eV (29% of the mean size) in rev-vdW-DF2, 0.49 (43%) in r²SCAN+rVV10, 0.33 (29%) in optB88-vdW and 0.29 (25%) in RPBE. In rev-vdW-DF2, all of them were too strong. RPBE's error is mostly that of NH₃ and two alkanes, which it binds too weakly or not at all. In rev-vdW-DF2, 7 differences between them of over 0.2 eV (0.61 on average) were 25% off, and 100% had the right sign. So rev-vdW-DF2 missed our pass mark (0.2 eV and 25%, with differences under 50% off and 85% right in sign). Trends between faces are barely tested. No measured case had a halogen, a precursor or a large ligand, or was on Mo or a compound.", "A random 75 early fragments were searched again, about three times as hard and from another seed. In rev-vdW-DF2 that found a state over 0.1 eV lower (3% of a mean formation energy) in 6 of them, by at most 0.8 eV. The larger ones among them had had about 50 to 65 starts on PET-MAD, where later ones have 112."], "first_starts_that_became_something_else_on_PET-MAD": {"acac* + Si*": 30, "cyclo[C(CH3)(CHC(CH3)(O))OSi]*": 25, "SiOC(CH3)(CHC(CH3)(O))*": 8, "SiCH(C(CH3)(O))2*": 4, "others": 11}, "formation_energy_eV": {"reaction": "5 CH4(g) + 2 H2O(g) + SiH4(g) → SiC(CH3)(CHC(CH3)(O))(O)* + 10.5 H2(g)", "rev-vdW-DF2": 2.88, "r²SCAN+rVV10": 3.08, "optB88-vdW": 2.97, "RPBE": 5.88, "range": "3.00 eV, 81% of their mean size (0.20 eV without RPBE)", "signs": "agree"}, "in_rev-vdW-DF2": {"bonded": "C to 1 Rh; O to 2 Rh (×2); C to 2 Rh; H to 1 Rh; Si to 4 Rh", "bonds_to_the_slab_Å": {"C5–Rh(s)": [2.44], "O6–Rh(s)": [2.15, 2.21], "C7–Rh(s)": [2.14, 2.4], "H8–Rh(s)": [1.91], "O14–Rh(s)": [2.07, 2.3], "Si15–Rh(s)": [2.39, 2.41, 2.41, 2.41]}, "own_bonds_Å": {"C1–C5": 1.51, "C5–O6": 1.34, "C5–C7": 1.45, "C7–H8": 1.16, "C7–C9": 1.52, "C9–C10": 1.51, "C9–O14": 1.41, "C9–Si15": 2.16}, "bader_charge_e": -0.25, "bader_charges_e": {"C1": 0.03, "C5": 0.57, "O6": -1.03, "C7": -0.16, "C9": 0.22, "C10": 0.03, "O14": -0.95, "Si15": 0.87}, "work_function_eV": {"clean": 5.37, "with_it": 4.6}, "d_band_centre_of_the_bonded_atoms_when_clean_eV": -1.69, "largest_move_of_a_slab_atom_Å": 0.09, "wavenumbers_cm-1": "83 112 129 174 178 201 215 224 249 259 263 283 310 327 396 414 474 513 540 548 741 807 875 966 981 992 1026 1058 1109 1136 1208 1300 1343 1347 1406 1413 1421 1430 2324 2920 2923 2996 3003 3028 3039", "poses_and_their_eV_above_it_on_the_structures_mesh": [["C to 1 Rh; O to 2 Rh (×2); C to 2 Rh; H to 1 Rh; Si to 4 Rh", 0.0], ["C to 1 Rh (×2); O to 2 Rh; O to 1 Rh; Si to 4 Rh", 0.06], ["C to 1 Rh (×2); O to 1 Rh; O to 2 Rh; Si to 4 Rh", 0.07], ["C to 1 Rh (×2); O to 2 Rh; O to 1 Rh; Si to 4 Rh", 0.1]], "structure_Å": "C1 0.00 0.00 3.09; H2 -0.84 0.69 3.20; H3 0.18 -0.49 4.06; H4 0.90 0.57 2.82; C5 -0.27 -1.08 2.07; O6 0.83 -1.73 1.69; C7 -1.58 -1.63 1.83; H8 -1.58 -2.79 1.88; C9 -2.88 -1.09 2.42; C10 -3.07 -1.26 3.91; H11 -3.09 -2.33 4.16; H12 -2.26 -0.79 4.48; H13 -4.03 -0.81 4.22; O14 -3.99 -1.60 1.74; Si15 -2.91 0.85 1.47; Rh(s) -1.48 -0.45 0.04; Rh(s) 1.19 -0.39 0.04; Rh(s) 1.14 -3.20 0.07; Rh(s) -1.56 -3.21 0.02; Rh(s) -4.30 -0.46 0.04; Rh(s) -4.26 -3.18 0.08; Rh(s) -4.27 2.26 0.08; Rh(s) -1.52 2.25 0.07"}, "run_times": ["a search for a fragment's poses with the learned potential PET-MAD (95 atoms): 1,024 s on 16 vCPUs (AMD EPYC).", "relaxations with a learned potential, and not DFT (95 atoms): 40 s on one shared H100.", "rev-vdW-DF2 relaxation of a slab, 6 runs (80 to 95 atoms): 67 to 329 s each on 16 vCPUs (AMD EPYC, Intel Xeon).", "rev-vdW-DF2 single point on a slab, with a search for lower electronic states, 4 runs (80 to 95 atoms): 36 to 717 s each on 16 vCPUs (AMD EPYC, Intel Xeon).", "r²SCAN+rVV10 single point on a slab, with a search for lower electronic states, 2 runs (80 to 95 atoms): 157 to 227 s each on 16 vCPUs (AMD EPYC).", "optB88-vdW single point on a slab, with a search for lower electronic states, 2 runs (80 to 95 atoms): 129 to 254 s each on 16 vCPUs (Intel Xeon).", "RPBE single point on a slab, with a search for lower electronic states, 2 runs (80 to 95 atoms): 110 to 153 s each on 16 vCPUs (Intel Xeon).", "rev-vdW-DF2 force constants of an adsorbate by finite differences in the DFT code, 3 runs (95 atoms): 715 to 938 s each on 16 vCPUs (AMD EPYC, Intel Xeon)."]}